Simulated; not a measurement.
{"material": "amorphous SiO₂/largely crystalline HfO₂ with an oxide layer of 50% Ca and 50% Na", "family": "dipole layers between amorphous silica and largely crystalline hafnia", "design": {"dopant": "Na", "codopant": "Ca", "share": 50}, "added_cations_1e14_per_cm2": {"Ca": 3.63, "Na": 3.63}, "method": "Learned potentials made this structure. NEP89 quenched the two films, and PET-MAD relaxed them, and then, with every mass set to 25 u, melted the middle of the stack at 5000 K, held it at 3200 K for 4.5 ps, cooled it to 1400 K in 9 ps and then to 100 K, and relaxed it. r²SCAN at 500 eV (PAW, Γ point, dipole correction) then relaxed it for up to 12 steps, towards 0.12 eV/Å. Atoms tagged 0 stayed where the potentials put them, and those tagged 2 moved as one body. The undoped stacks' and crystalline oxides' values were calculated beforehand in the DFT code, with the same PAW files. A threshold shift is the vacuum step of a blank, which is the same stack with a layer of HfO₂, less this stack's.", "check_against_measurements": "This method missed its check: for six elements, differences between mean shifts were 0.32 V off, where 0.25 was allowed and predicting no change gives 0.44. That supports a large change's direction, and not its size. The other quantities are unchecked. No measured shift was compared for Ca. No measured shift was compared for Na.", "limits": "There is no silicon channel, gate metal or fixed charge, and the layer was put at the interface by hand. The potentials have no explicit long-range electrostatics. PET-MAD's energies favour large dipoles more than r²SCAN's do, so it probably exaggerates differences between layers. The slab's free faces can set its gap. The melt's height is fixed by an assumed volume for each oxide, which the added thickness mostly repeats.", "note": "This is one small glass. Its step scatters from glass to glass by 0.6 to 1.2 V, depending on the layer, so only the mean of many is a prediction. A state's shares are as the DFT code divides it among the atoms, and another division would give other shares.", "zero_of_the_shifts": "The blank only adds HfO₂ to HfO₂, which should shift nothing, yet its vacuum step lies 0.26 ± 0.05 V from that of the stack with no layer, for an unknown cause. So the zero of these shifts is unsure by about that much, and those from the blank were mostly more negative than the measured ones.", "threshold_shift_of_all_cells_V": {"mean": -1.185, "standard_error": 0.087, "cells": 128, "mean_from_the_stack_with_no_layer": -0.92}, "r2SCAN": {"vacuum_step_hafnia_less_silica_eV": 0.3, "slab_gap_eV": 3.684, "highest_filled_state_shares": {"Si": 0.0, "O": 0.95, "Hf": 0.04, "Na": 0.0, "Ca": 0.0}, "lowest_empty_state_shares": {"Si": 0.19, "O": 0.6, "Hf": 0.0, "Na": 0.09, "Ca": 0.11}, "threshold_shift_V": -2.165, "largest_force_left_eV_per_angstrom": 0.117, "dopants": {"Ca": {"effective_coordination_number": 4.5, "oxygen_bond_angstrom": 2.32, "share_of_its_oxygens_on_Si": 0.71, "share_of_its_oxygens_on_Hf": 0.43}, "Na": {"effective_coordination_number": 3.75, "oxygen_bond_angstrom": 2.341, "share_of_its_oxygens_on_Si": 0.81, "share_of_its_oxygens_on_Hf": 0.38}}, "Si_O_Si_bridges": 41, "oxygens_on_one_Si": 14, "O_O_bonds": 0}, "structure_from_the_learned_potentials": {"cell_angstrom": [10.5, 10.5, 28.0], "elements": "Si O O O O Si O Si O O O O O O O O Si O O O O Si Si O Si Si Si Si O O O O O O O O O Si O O O Si Si O O O Si O Si Si Si Si O O Si O O O O O O O Si Si O O Si Si O Si O O O O O O O Hf O O O O O O Hf Hf Hf Hf Hf Hf Hf O O Hf Hf Hf Hf Hf Hf Hf Hf Hf Hf O O O O O Hf O O O Hf O O Hf O O O O O O O O O O O O O Hf O O Hf O O O O O Hf O O O O O Na O O Ca O O O Ca Na O Na Ca Ca Na", "tags": "00000110011001011111111110001000100000011011111001110100100101001111111022111212111212111222212111111221221221112122111222122212221122221112211211111111111111", "positions_angstrom": [[9.438, 1.567, 7.163], [3.667, 6.087, 7.322], [10.252, 8.343, 5.542], [7.912, 2.169, 7.315], [0.241, 3.894, 8.444], [10.186, 9.064, 11.782], [9.001, 3.174, 15.48], [0.986, 3.529, 7.07], [6.335, 0.138, 7.077], [5.829, 8.086, 11.828], [4.165, 1.985, 11.092], [3.45, 8.221, 8.845], [4.907, 9.695, 5.185], [1.49, 1.986, 10.528], [9.073, 8.654, 8.041], [2.455, 1.667, 13.055], [2.838, 5.004, 10.625], [9.141, 4.332, 10.52], [1.233, 5.339, 10.174], [3.558, 6.214, 17.077], [5.004, 7.449, 15.42], [6.388, 7.099, 10.706], [6.692, 0.934, 15.208], [2.272, 7.725, 15.42], [10.258, 4.992, 9.507], [6.342, 1.71, 7.432], [2.511, 9.424, 8.255], [1.383, 8.343, 5.746], [8.94, 9.078, 12.796], [2.467, 2.821, 7.193], [5.47, 8.047, 7.126], [5.261, 2.635, 6.616], [2.536, 3.953, 11.869], [9.355, 0.16, 6.382], [1.267, 4.969, 6.396], [10.402, 2.577, 6.307], [9.43, 6.233, 8.782], [3.481, 10.419, 5.597], [10.253, 1.352, 8.556], [1.796, 10.228, 9.422], [5.403, 6.676, 9.407], [2.72, 5.62, 6.076], [2.638, 2.347, 11.621], [7.115, 5.795, 11.466], [5.743, 2.013, 8.95], [6.051, 10.061, 14.653], [1.332, 1.589, 14.296], [7.583, 8.795, 5.797], [6.082, 9.27, 6.262], [5.119, 2.945, 10.138], [3.564, 6.67, 15.465], [9.049, 7.704, 9.322], [2.229, 6.995, 5.312], [10.247, 0.056, 10.993], [9.071, 9.065, 6.453], [2.196, 9.582, 5.027], [10.366, 1.986, 13.609], [1.453, 8.596, 7.352], [3.56, 4.339, 5.409], [7.578, 7.871, 9.915], [3.37, 10.364, 7.237], [10.105, 8.049, 10.483], [4.518, 7.212, 8.134], [3.714, 2.834, 6.096], [7.776, 1.372, 14.017], [3.293, 6.374, 11.255], [8.878, 2.592, 14.003], [7.772, 4.299, 11.443], [6.49, 3.391, 10.932], [0.614, 0.795, 9.849], [4.024, 4.16, 9.77], [3.457, 1.497, 5.166], [0.184, 9.89, 20.947], [3.688, 2.116, 21.155], [7.111, 8.749, 17.302], [8.916, 6.015, 18.992], [5.514, 2.042, 15.438], [7.187, 0.644, 22.536], [5.345, 3.5, 19.316], [7.183, 9.889, 20.948], [8.324, 3.685, 12.864], [8.89, 7.574, 15.419], [0.223, 3.587, 17.472], [5.435, 7.05, 22.966], [7.165, 4.887, 18.839], [3.686, 0.642, 22.534], [8.981, 2.378, 17.487], [7.225, 10.086, 18.795], [3.673, 10.184, 18.85], [1.935, 8.481, 21.431], [8.936, 3.234, 21.451], [8.934, 4.608, 22.92], [1.936, 1.794, 22.971], [1.836, 7.55, 17.648], [5.436, 8.48, 21.431], [0.12, 10.201, 18.783], [1.891, 2.238, 17.544], [5.355, 2.306, 17.521], [5.496, 7.492, 17.601], [3.653, 4.839, 18.853], [8.877, 7.44, 17.391], [7.184, 5.9, 22.546], [3.685, 5.901, 22.545], [7.122, 6.242, 17.257], [8.934, 7.049, 22.966], [5.434, 9.855, 22.898], [5.523, 0.768, 18.844], [1.933, 4.608, 22.92], [5.436, 3.232, 21.452], [1.551, 0.105, 14.831], [3.232, 5.542, 14.406], [5.457, 8.749, 19.298], [0.185, 5.9, 22.544], [7.107, 3.407, 17.476], [3.683, 4.64, 20.966], [0.186, 0.644, 22.534], [7.402, 0.91, 16.718], [3.71, 3.518, 17.292], [2.002, 3.479, 19.285], [0.184, 4.642, 20.964], [5.435, 4.608, 22.92], [7.186, 4.642, 20.965], [1.893, 8.771, 19.287], [0.186, 2.119, 21.156], [8.938, 9.853, 22.899], [1.934, 7.05, 22.964], [1.772, 2.667, 15.417], [3.685, 7.364, 21.149], [0.184, 7.363, 21.148], [8.936, 8.479, 21.431], [8.932, 8.771, 19.218], [8.938, 3.512, 19.282], [1.937, 3.232, 21.451], [8.936, 1.792, 22.973], [7.185, 7.363, 21.148], [7.187, 2.118, 21.157], [1.97, 6.059, 19.077], [8.825, 0.826, 18.922], [0.167, 4.969, 18.894], [5.438, 1.793, 22.973], [1.936, 9.855, 22.899], [5.344, 6.025, 19.011], [0.208, 8.841, 17.258], [3.68, 9.889, 20.946], [3.835, 3.446, 14.77], [1.911, 0.772, 19.035], [1.007, 8.57, 12.588], [1.888, 6.524, 12.908], [3.693, 8.78, 17.416], [3.607, 0.965, 17.172], [0.234, 6.295, 17.234], [7.053, 8.01, 14.168], [0.323, 4.626, 15.577], [0.149, 1.106, 17.242], [3.673, 8.535, 11.151], [0.072, 8.948, 14.812], [3.709, 9.912, 15.402], [7.142, 10.348, 12.214]]}, "structure_after_r2SCAN": {"cell_angstrom": [10.5, 10.5, 28.0], "elements": "Si O O O O Si O Si O O O O O O O O Si O O O O Si Si O Si Si Si Si O O O O O O O O O Si O O O Si Si O O O Si O Si Si Si Si O O Si O O O O O O O Si Si O O Si Si O Si O O O O O O O Hf O O O O O O Hf Hf Hf Hf Hf Hf Hf O O Hf Hf Hf Hf Hf Hf Hf Hf Hf Hf O O O O O Hf O O O Hf O O Hf O O O O O O O O O O O O O Hf O O Hf O O O O O Hf O O O O O Na O O Ca O O O Ca Na O Na Ca Ca Na", "tags": "00000110011001011111111110001000100000011011111001110100100101001111111022111212111212111222212111111221221221112122111222122212221122221112211211111111111111", "positions_angstrom": [[9.438, 1.567, 7.163], [3.667, 6.087, 7.322], [10.252, 8.343, 5.542], [7.912, 2.169, 7.315], [0.241, 3.894, 8.444], [10.19, 9.177, 11.684], [8.426, 3.199, 15.261], [0.986, 3.529, 7.07], [6.335, 0.138, 7.077], [5.717, 8.091, 11.765], [4.054, 1.894, 11.085], [3.45, 8.221, 8.845], [4.907, 9.695, 5.185], [1.455, 2.067, 10.433], [9.073, 8.654, 8.041], [2.069, 1.601, 12.981], [2.753, 4.918, 10.639], [8.95, 4.262, 10.374], [1.058, 5.223, 10.338], [2.83, 6.356, 16.847], [4.168, 7.646, 15.161], [6.341, 7.129, 10.661], [6.046, 1.046, 14.935], [1.46, 7.832, 15.294], [10.156, 4.937, 9.504], [6.342, 1.71, 7.432], [2.511, 9.424, 8.255], [1.383, 8.343, 5.746], [8.921, 9.17, 12.632], [2.467, 2.821, 7.193], [5.47, 8.047, 7.126], [5.261, 2.635, 6.616], [2.567, 3.893, 11.914], [9.355, 0.16, 6.382], [1.267, 4.969, 6.396], [10.402, 2.577, 6.307], [9.43, 6.233, 8.782], [3.481, 10.419, 5.597], [10.253, 1.352, 8.556], [1.814, 10.256, 9.409], [5.404, 6.644, 9.366], [2.72, 5.62, 6.076], [2.537, 2.296, 11.621], [7.033, 5.82, 11.372], [5.645, 1.925, 8.922], [5.426, 10.168, 14.368], [0.794, 1.625, 14.12], [7.583, 8.795, 5.797], [6.082, 9.27, 6.262], [4.958, 2.86, 10.083], [2.755, 6.822, 15.251], [9.034, 7.702, 9.322], [2.229, 6.995, 5.312], [10.202, 0.118, 10.876], [9.071, 9.065, 6.453], [2.196, 9.582, 5.027], [9.842, 1.916, 13.382], [1.453, 8.596, 7.352], [3.56, 4.339, 5.409], [7.558, 7.902, 9.901], [3.37, 10.364, 7.237], [10.116, 8.038, 10.465], [4.518, 7.212, 8.134], [3.714, 2.834, 6.096], [7.198, 1.437, 13.772], [3.157, 6.347, 11.129], [8.392, 2.562, 13.818], [7.581, 4.305, 11.293], [6.296, 3.437, 10.795], [0.633, 0.831, 9.804], [3.848, 4.057, 9.699], [3.457, 1.497, 5.166], [-0.571, 10.086, 20.681], [2.933, 2.312, 20.889], [6.327, 8.899, 17.017], [8.14, 6.178, 18.727], [4.855, 2.147, 15.144], [6.432, 0.84, 22.27], [4.611, 3.67, 19.03], [6.428, 10.086, 20.683], [8.047, 3.735, 12.72], [8.196, 7.717, 15.212], [-0.494, 3.751, 17.22], [4.68, 7.247, 22.701], [6.404, 5.04, 18.56], [2.931, 0.838, 22.268], [8.265, 2.523, 17.258], [6.489, 10.251, 18.523], [2.938, 10.369, 18.589], [1.18, 8.677, 21.166], [8.181, 3.43, 21.185], [8.179, 4.804, 22.655], [1.182, 1.99, 22.705], [1.077, 7.713, 17.44], [4.681, 8.677, 21.165], [-0.613, 10.382, 18.537], [1.164, 2.404, 17.284], [4.62, 2.47, 17.238], [4.714, 7.652, 17.399], [2.906, 4.996, 18.594], [8.13, 7.604, 17.179], [6.43, 6.096, 22.28], [2.93, 6.097, 22.279], [6.335, 6.4, 16.97], [8.18, 7.246, 22.701], [4.679, 10.051, 22.632], [4.806, 0.945, 18.562], [1.178, 4.804, 22.654], [4.681, 3.428, 21.186], [0.947, 0.185, 14.751], [2.449, 5.719, 14.159], [4.715, 8.934, 19.039], [-0.57, 6.096, 22.278], [6.385, 3.556, 17.183], [2.928, 4.836, 20.7], [-0.569, 0.84, 22.269], [6.737, 1.025, 16.444], [2.991, 3.688, 17.01], [1.272, 3.654, 19.017], [-0.571, 4.838, 20.699], [4.68, 4.805, 22.654], [6.431, 4.838, 20.699], [1.147, 8.973, 19.036], [-0.569, 2.315, 20.89], [8.183, 10.049, 22.634], [1.179, 7.246, 22.699], [1.116, 2.81, 15.153], [2.93, 7.56, 20.884], [-0.571, 7.56, 20.882], [8.181, 8.675, 21.166], [8.163, 8.942, 18.951], [8.19, 3.692, 19.017], [1.182, 3.429, 21.185], [8.181, 1.989, 22.707], [6.43, 7.559, 20.883], [6.432, 2.314, 20.891], [1.227, 6.228, 18.841], [8.086, 0.993, 18.685], [-0.584, 5.132, 18.634], [4.683, 1.989, 22.708], [1.181, 10.051, 22.634], [4.593, 6.198, 18.788], [-0.552, 8.993, 17.048], [2.926, 10.085, 20.681], [3.171, 3.646, 14.529], [1.186, 0.96, 18.772], [1.052, 8.755, 12.435], [1.338, 6.577, 12.431], [2.949, 8.94, 17.184], [2.9, 1.134, 16.911], [-0.525, 6.458, 17.011], [6.247, 8.013, 14.247], [-0.41, 4.828, 15.32], [-0.574, 1.261, 16.996], [3.54, 8.523, 11.243], [-0.501, 8.996, 14.671], [3.082, 10.051, 15.149], [6.974, 10.191, 12.16]]}, "run_times": ["melt and quench of 2 cells with the learned potential PET-MAD, 64 runs (158 atoms): 2,185 to 5,118 s each on 4 vCPUs (AMD EPYC, Intel Xeon).", "r²SCAN relaxation, 128 runs (158 atoms): 114 to 1,376 s each on 16 vCPUs (AMD EPYC, Intel Xeon).", "HSE06 single point, 4 runs (158 atoms): 381 to 628 s each on 16 vCPUs (AMD EPYC)."]}